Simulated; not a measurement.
{"formula": "GaSe", "space_group": "P-6m2", "property": "point defect", "of": {"defect": "P on Se's site", "site": ["Se", "2i", "2/3", "1/3", 0.1478]}, "method": {"name": "HSE06 supercell at one k-point, with the atoms held where r²SCAN+rVV10 left them after a search in PBEsol, and corrected for its size", "program": "VASP 6.6.1, with our DFT code for the band gap and the permittivities, and pydefect 0.10.1 for the correction", "known_error": "Only two deep acceptors' levels were checked, which were 0.06 and 0.13 eV deeper than measured."}, "notes": ["Only the nearest neighbours are listed, so longer bonds may be left out.", "The remaining notes are on the crystal's structure and ground state.", "The gap in r²SCAN+rVV10 is typically 20 to 30% too narrow, by our tests."], "caution": "Some of these results are doubtful; see the notes after them.", "values": {"host_band_gap_eV": 1.84, "stable_charges": [0, -1], "transition_levels": [{"charges": "0/-1", "above_valence_band_eV": null, "below_conduction_band_eV": null}]}, "structure": {"cell": {"a": 3.755, "c": 16.06}, "sites": [["Ga", "2g", 0, 0, 0.0757], ["Ga", "2h", "1/3", "2/3", 0.4243], ["Se", "2g", 0, 0, 0.3523], ["Se", "2i", "2/3", "1/3", 0.1478]], "relaxed_in": "r²SCAN+rVV10", "starting_structure": "a measured one from the Crystallography Open Database"}, "ground_state": {"method": "r²SCAN+rVV10", "program": "our DFT code", "energy_above_hull_meV_per_atom": 0, "magnetic_order": "none"}, "notes_on_the_results": {"notes": ["Charges from +1 to −1 were calculated, in a supercell of 56 atoms whose images lie 9.9 Å apart. There, at one mean-value k-point, away from Γ, VASP relaxed eight defect structures with PBEsol, and then, with r²SCAN+rVV10, the best at each charge that the defect held. A relaxation stops, often at its first step in the second functional, once it is predicted to gain under 4 meV more in the first or 8 meV in the second, and that gain is counted. One that runs out of steps may have up to 50 meV left. The size correction (after Kumagai and Oba) uses a static permittivity taken as 6.1 to 10.4 by axis. In our DFT code's perturbation theory with r²SCAN a polar vibration is too near zero in frequency to fix the permittivity, and that vibration is taken as real and very soft. Of two sites it is on the one that is lowest at a charge of −1, by 0.03 eV in PBEsol. Its other charges were started only there, and on another site its levels may differ.", "VASP then ran HSE06 on two of the defect's structures and on the perfect cell, with the atoms held. Those are the states that were stable in r²SCAN or might become so, and the hybrid hasn't tested any other charge. The valence-band top is the perfect cell's highest level, moved by r²SCAN's step from its k-point to the true top, and the gap of 1.8 eV is HSE06's by our DFT code.", "A carrier that is widely spread in r²SCAN isn't shown to be localised in the hybrid. In so small a cell its exchange with itself and the size correction then make its level too deep, so that isn't settled. In our tests such acceptors came out 0.15 to 0.35 eV deeper than measured.", "As the Fermi level rises through the gap, the defect's charge goes from 0 to −1. (0/−1) isn't settled, and came out 0.17 eV above the valence-band top and 1.67 eV below the conduction-band bottom. No positive state was found to be stable in the gap.", "Counting from the valence-band top, the study from r²SCAN+rVV10's energies, in the same gap, has (0/−1) shallow, about 0.061 eV from the valence-band top by a hydrogen-like model.", "At a charge of −1, it has 3 Ga at 2.33 Å, where Se had 3 Ga at 2.46 Å. At a charge of 0, with one unpaired electron and 39% of the atoms' spin on one P, it has 3 Ga at 2.32 Å, where Se had 3 Ga at 2.46 Å."]}, "run_times": {"this_property": ["Our DFT code, r²SCAN single point, 2 runs (8 atoms): 8 s (72 k-points) and 13 s (300 k-points) on 4 vCPUs (AMD EPYC).", "Our DFT code, r²SCAN single point with band energies, 3 runs (8 atoms): from 9 s (128 k-points, bands at 4 k-points) to 17 s (72 k-points, bands at 56 k-points) on 4 vCPUs (AMD EPYC), summing to 36 s.", "Our DFT code, HSE06 single point with band energies (8 atoms, 98 k-points, bands at 3 k-points): 63 s on 16 vCPUs (AMD EPYC).", "Our DFT code, r²SCAN DFPT Γ-point phonons, permittivity and Born charges with their ground state (8 atoms, 128 k-points, 432-point k-mesh for the density and further k-points of its own for the field's response): 59 s on 16 vCPUs (AMD EPYC).", "pydefect, finite-size charge corrections, 8 runs: 2 to 3 s each on 4 vCPUs, summing to 17 s.", "Its runs, timed or not, include those on the perfect crystal, and the semilocal search for the defect's structures."]}}